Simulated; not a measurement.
{"formula": "Cs4AuSF", "space_group": "I4mm", "property": "orbital make-up of the electronic states", "method": {"name": "r²SCAN+rVV10, with Löwdin's projections of the states", "program": "our DFT code", "known_error": "In our tests on 61 crystals, our DFT code and VASP agreed within 0.05 eV on a centre and 1 point on a share nine times in ten, but another choice of orbitals often changes a share by 10 to 60% of itself, and typically moves a centre by 0.1 eV, or by 0.3 for an early metal's d and 0.7 for a metal's p."}, "notes": ["Our DFT code projects the states on free atoms' orbitals, made orthogonal by Löwdin's method, and our own script averages over energy, so counts and shares are approximate.", "A shell's centre is the mean energy of the middle 80% of its filled states, over all its element's atoms, and its marks are the means around their 10% and 90% points. Its count includes its share of the bonds, so a formally empty shell has one too.", "What a shell has below the lowest energy that is counted, as in the 2s bands of N, O and F, is left out, so its count can be short.", "Energies are from the valence-band top, and states are counted down to −12 eV, or −17 for Cs 5p. A shell may have gaps between its marks, so its centre is a mean and needn't be a level. Weight in a distant band can pull a mark far out, and the centre too.", "The shares of the highest filled and the lowest empty state are means over any states that are degenerate with them. Those within 0.3 eV can differ, since a flatter band nearby can outweigh that state.", "The empty d shell of Cs isn't projected on, so the other atoms' shares take in part of that weight.", "These states are calculated without spin–orbit coupling, which would split Au 5d and Cs 5p.", "The remaining notes are on the crystal's structure and ground state.", "In our tests on compounds of Rh, Ir, Pd, Pt or Au with oxygen or a halogen, the gap in r²SCAN+rVV10 was typically 30 to 50% narrower than HSE06's, which may itself be too wide."], "caution": "Some of these results are doubtful; see the notes after them.", "structure": {"cell": {"a": 5.408, "c": 18.303}, "sites": [["Cs", "2a", 0, 0, 0], ["Cs", "2a", 0, 0, 0.3542], ["Cs", "4b", 0, 0.5, 0.1606], ["Au", "2a", 0, 0, 0.807], ["S", "2a", 0, 0, 0.5389], ["F", "2a", 0, 0, 0.1965]], "relaxed_in": "r²SCAN+rVV10", "starting_structure": "a calculated one from the Alexandria database"}, "values": {"filled_shells": {"Cs 5p": {"electrons_per_atom": 5.9, "centre_eV": -8.53, "lower_mark_eV": -9.1, "upper_mark_eV": -7.9}, "Au 5d": {"electrons_per_atom": 10.0, "centre_eV": -2.53, "lower_mark_eV": -2.6, "upper_mark_eV": -2.5}, "S 3p": {"electrons_per_atom": 5.4, "centre_eV": -0.18, "lower_mark_eV": -0.4, "upper_mark_eV": -0.1}, "F 2p": {"electrons_per_atom": 5.9, "centre_eV": -3.74, "lower_mark_eV": -5.1, "upper_mark_eV": -3.3}}, "shares_within_0.3_eV_of_the_valence_band_top_percent": {"S 3p": 89, "the rest": 10}, "shares_within_0.3_eV_of_the_conduction_band_bottom_percent": {"S 3p": 3, "the rest": 97}, "shares_of_the_highest_filled_state_percent": {"S 3p": 91, "the rest": 9}, "shares_of_the_lowest_empty_state_percent": {"S 3p": 3, "the rest": 96}}, "ground_state": {"method": "r²SCAN+rVV10", "program": "our DFT code", "energy_above_hull_meV_per_atom": 50, "magnetic_order": "none"}, "notes_on_the_results": {"notes": ["The highest energy at which Cs 5p holds most of the states is −7.51 eV, and the next band begins 3.40 eV above that.", "The rest of the states lies in shells that aren't named, such as most elements' outer s, or in no orbital, as between the atoms. At the conduction-band bottom it is so large that the named shells are a poor description. Most metals' empty p shells aren't projected on, so their neighbours' counts and shares take in part of that weight."]}, "run_times": {"this_property": ["Our DFT code, r²SCAN+rVV10 single point with density of states (7 atoms, 5×5×5 k-mesh, 11×11×11 k-mesh for the density of states): 43 s on 16 vCPUs (Intel Xeon)."]}}